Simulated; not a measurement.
{"fragment": "AlH2(N(CH3)2)", "formula": "AlC2H8N", "face": "NiAl(110)", "about": "Part of a network of reactions for the thermal atomic layer deposition of NiAl on itself. The slab was cut from the crystal at rev-vdW-DF2's lattice (a = 2.881 Å), and is 6.2 Å thick, with its lowest 50% of atoms held and Al and Ni outermost. In rev-vdW-DF2 it had the lowest surface energy of 8 endings of 5 low-index faces that aren't polar, each in its smallest cell, at chemical potentials midway between those of the film's equilibria with its two neighbouring solids. In rev-vdW-DF2's tests of this slab with Cl, CO and an adatom, a finer k-mesh than the energies' moved an energy of adsorption by up to 0.02 eV (1.2%), a wider cell (where the site was the same) by 0.01 eV (1.1%), and more held layers by 0.04 eV (2.9%), where the percentages are of those energies' mean size.", "method": "Plane-wave PAW DFT. rev-vdW-DF2 made the structures and vibrations, from starts that learned potentials proposed, and r²SCAN+rVV10, optB88-vdW and RPBE are single points on those structures. optB88-vdW is close kin to rev-vdW-DF2, so their agreement shows little, and RPBE has no dispersion, so it binds large fragments too weakly. A star marks what is adsorbed. Each fragment is alone in its cell on a clean face, where a film that grows is crowded and rough. Energies are electronic, with no zero-point energy unless they say so. The slab is Al32Ni32, with its lowest 32 atoms held, in a cell of 0.94 nm² by 25 Å, with a dipole correction. Its k-mesh is 2×2 shifted for structures and 3×3 for energies, which are extrapolated from a Gaussian smearing of 0.2 eV. Each energy had a search for lower electronic states. rev-vdW-DF2's also tested for a magnet, and the other methods have spin only where it found one. Free molecules and solids were relaxed in rev-vdW-DF2 too, in cells and meshes of their own, and each method has one cutoff for them and the slab. Atoms count as bonded within 1.22 times the sum of their covalent radii plus 0.1 Å, and hollows of different stacking aren't told apart. Wavenumbers are with the slab held still, so by the reduced mass the stretch of a bond to one of its atoms is too low, by up to about half where that atom is much the lighter.", "search": "The learned potential PET-MAD relaxed 56 starts, which were made by docking it at random sites. It then tried 32 changes to the lowest. Another learned potential relaxed 96 more starts. DFT relaxed 3 of the proposed structures.", "known_errors": ["Against 9 binding energies of H, O and small molecules on Ru, Rh and Ir, derived from measurements, the mean absolute error was 0.33 eV (29% of the mean size) in rev-vdW-DF2, 0.49 (43%) in r²SCAN+rVV10, 0.33 (29%) in optB88-vdW and 0.29 (25%) in RPBE. In rev-vdW-DF2, all of them were too strong. RPBE's error is mostly that of NH₃ and two alkanes, which it binds too weakly or not at all. In rev-vdW-DF2, 7 differences between them of over 0.2 eV (0.61 on average) were 25% off, and 100% had the right sign. So rev-vdW-DF2 missed our pass mark (0.2 eV and 25%, with differences under 50% off and 85% right in sign). Trends between faces are barely tested. No measured case had a halogen, a precursor or a large ligand, or was on Mo or a compound.", "In all 26 whole reactions that were checked against tabulated enthalpies (of metal halides, carbonyls and RuO₄), all four methods put the way from the gaseous precursor to the film too far uphill, by a mean 1.6 to 1.9 eV a molecule (47% to 57% of the mean size). Their spread doesn't show this error, and how it's shared among the steps is unknown.", "A random 75 early fragments were searched again, about three times as hard and from another seed. In rev-vdW-DF2 that found a state over 0.1 eV lower (3% of a mean formation energy) in 6 of them, by at most 0.8 eV. The larger ones among them had had about 50 to 65 starts on PET-MAD, where later ones have 112."], "first_starts_that_became_something_else_on_PET-MAD": {"AlH(N(CH3)2)* + H*": 8, "Al(N(CH3)2)* + 2 H*": 1}, "adsorption_energy_eV": {"reaction": "AlH2(N(CH3)2)(g) → AlH2(N(CH3)2)*", "rev-vdW-DF2": -2.39, "r²SCAN+rVV10": -2.78, "optB88-vdW": -2.34, "RPBE": -1.38, "range": "1.40 eV, 63% of their mean size (0.44 eV without RPBE)", "signs": "agree"}, "formation_energy_eV": {"reaction": "Al(solid) + 2 CH4(g) + NH3(g) → AlH2(N(CH3)2)* + 1.5 H2(g)", "rev-vdW-DF2": -0.02, "r²SCAN+rVV10": -0.03, "optB88-vdW": -0.19, "RPBE": 1.39, "range": "1.58 eV, 388% of their mean size (0.17 eV without RPBE)", "signs": "differ, but only by RPBE's"}, "desorption": {"about": "Whole, by detailed balance with an ideal gas, assuming that every collision sticks with no barrier, on 15 sites a nm². It may react sooner. The adsorbate's atoms vibrate harmonically on a rigid slab, with imaginary modes and those under 50 cm⁻¹ raised to that, which understates the entropy of what is loosely bound.", "°C": [200, 300, 400], "rev-vdW-DF2_zero_point_change_on_adsorbing_eV": 0.05, "free_energy_of_adsorption_at_10_Pa_eV": {"rev-vdW-DF2": [-1.0, -0.72, -0.45], "r²SCAN+rVV10": [-1.39, -1.11, -0.83], "optB88-vdW": [-0.95, -0.67, -0.4], "RPBE": [0.01, 0.29, 0.57]}, "log10_rate_constant_per_s": {"rev-vdW-DF2": [-6.7, -2.4, 0.5], "r²SCAN+rVV10": [-10.8, -5.8, -2.3], "optB88-vdW": [-6.2, -2.0, 0.9], "RPBE": [4.1, 6.5, 8.2], "range": [14.9, 12.3, 10.5], "range_without_RPBE": [4.6, 3.8, 3.2]}}, "in_rev-vdW-DF2": {"bonded": "Al to 2 Al and 2 Ni; N to 1 Al; H to 1 Ni", "bonds_to_the_slab_Å": {"Al1–Ni(s)": [2.46, 2.49], "Al1–Al(s)": [2.75, 2.91], "N6–Al(s)": [2.04], "H11–Ni(s)": [1.56]}, "own_bonds_Å": {"Al1–N6": 1.95, "C2–N6": 1.48, "N6–C7": 1.48, "Al1–H11": 1.85, "Al1–H12": 1.6}, "bader_charge_e": -0.02, "bader_charges_e": {"Al1": 2.04, "C2": 0.3, "N6": -1.49, "C7": 0.29}, "work_function_eV": {"clean": 4.89, "with_it": 4.38}, "d_band_centre_of_the_bonded_atoms_when_clean_eV": -1.53, "largest_move_of_a_slab_atom_Å": 0.29, "wavenumbers_cm-1": "81 109 119 185 190 234 248 268 285 311 416 434 468 518 581 892 942 1016 1074 1089 1134 1200 1382 1409 1414 1433 1433 1447 1575 1830 2897 2899 2957 2961 2973 2994", "poses_and_their_eV_above_it_on_the_structures_mesh": [["Al to 2 Al and 2 Ni; N to 1 Al; H to 1 Ni", 0.0], ["Al to 2 Al and 1 Ni; N to 1 Al; H to 1 Al", 0.28], ["Al to 2 Al and 2 Ni; H to 1 Ni (×2)", 0.44]], "structure_Å": "Al1 0.00 0.00 1.93; C2 2.68 -0.38 3.01; H3 3.61 -0.97 2.97; H4 2.40 -0.23 4.06; H5 2.89 0.61 2.57; N6 1.60 -1.07 2.28; C7 1.33 -2.34 2.97; H8 1.10 -2.15 4.04; H9 0.45 -2.85 2.53; H10 2.19 -3.02 2.90; H11 0.94 1.53 1.51; H12 -0.81 0.34 3.27; Al(s) 1.83 -1.19 0.25; Al(s) -1.68 1.27 -0.07; Ni(s) -0.76 -1.05 -0.15; Ni(s) 0.86 1.27 -0.03"}, "run_times": ["a search for a fragment's poses with the learned potential PET-MAD (76 atoms): 255 s on 16 vCPUs (AMD EPYC).", "relaxations with a learned potential, and not DFT (76 atoms): 16 s on one shared H100.", "rev-vdW-DF2 relaxation of a slab, 4 runs (64 to 76 atoms): 23 to 60 s each on 16 vCPUs (AMD EPYC).", "rev-vdW-DF2 single point on a slab, with a search for lower electronic states, 3 runs (64 to 76 atoms): 12 to 166 s each on 16 vCPUs (AMD EPYC).", "r²SCAN+rVV10 single point on a slab, with a search for lower electronic states, 2 runs (64 to 76 atoms): 68 to 142 s each on 16 vCPUs (AMD EPYC).", "optB88-vdW single point on a slab, with a search for lower electronic states, 2 runs (64 to 76 atoms): 25 to 51 s each on 16 vCPUs (AMD EPYC).", "RPBE single point on a slab, with a search for lower electronic states, 2 runs (64 to 76 atoms): 17 to 42 s each on 16 vCPUs (AMD EPYC).", "rev-vdW-DF2 force constants of an adsorbate by finite differences in the DFT code, 2 runs (76 atoms): 329 to 503 s each on 16 vCPUs (AMD EPYC)."]}